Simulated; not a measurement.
{"formula": "Ca2Rh3As", "space_group": "R-3m", "property": "orbital make-up of the electronic states", "method": {"name": "r²SCAN, with Löwdin's projections of the states", "program": "our DFT code", "known_error": "In our tests on 61 crystals, our DFT code and VASP agreed within 0.05 eV on a centre and 1 point on a share nine times in ten, but another choice of orbitals often changes a share by 10 to 60% of itself, and typically moves a centre by 0.1 eV, or by 0.3 for an early metal's d and 0.7 for a metal's p."}, "notes": ["Our DFT code projects the states on free atoms' orbitals, made orthogonal by Löwdin's method, and our own script averages over energy, so counts and shares are approximate.", "A shell's centre is the mean energy of the middle 80% of its filled states, over all its element's atoms, and its marks are the means around their 10% and 90% points. Its count includes its share of the bonds, so a formally empty shell has one too.", "Energies are from the Fermi level, and states are counted down to −12 eV, or −17 for As 4s and As 4p. A shell may have gaps between its marks, so its centre is a mean and needn't be a level. Weight in a distant band can pull a mark far out, and the centre too.", "Densities of states are of both spins, and are converged to about 5%, except beside narrow peaks and in dips. Those at the Fermi level are averaged over about 0.1 eV, so beside a steep edge they take in its tail.", "The rest of the states lies in shells that aren't named, such as most elements' outer s, or in no orbital, as between the atoms. Most metals' empty p shells aren't projected on, so their neighbours' counts and shares take in part of that weight.", "The empty d shell of Ca is projected on for the shares, and not for the counts.", "The d shell of Ca is wide enough to take in part of the neighbours' states, so its weight at the Fermi level can be too high."], "values": {"filled_shells": {"Rh 4d": {"electrons_per_atom": 8.6, "centre_eV": -2.21, "lower_mark_eV": -4.1, "upper_mark_eV": -0.7}, "As 4s": {"electrons_per_atom": 1.6, "centre_eV": -12.14, "lower_mark_eV": -12.5, "upper_mark_eV": -8.8}, "As 4p": {"electrons_per_atom": 3.8, "centre_eV": -4.42, "lower_mark_eV": -5.9, "upper_mark_eV": -1.5}}, "states_at_the_fermi_level_per_eV_per_atom": 0.48, "mean_states_per_eV_per_atom_in_ranges_from_the_fermi_level": {"−1.5 to 0 eV": 1.04, "−0.3 to 0 eV": 0.48, "0 to 0.3 eV": 0.44, "0 to 1.5 eV": 0.42}, "shares_at_the_fermi_level_percent": {"Rh 4d": 64, "As 4p": 11, "Ca 3d": 9, "As 4s": 1, "the rest": 15}, "states_at_the_fermi_level_per_eV_per_atom_of_its_element": {"Ca 3d": 0.13, "Rh 4d": 0.62, "As 4s": 0.018, "As 4p": 0.33}}, "structure": {"cell": {"a": 5.523, "c": 11.922}, "sites": [["Ca", "6c", 0, 0, 0.3725], ["Rh", "9d", 0.5, 0, 0.5], ["As", "3a", 0, 0, 0]], "relaxed_in": "r²SCAN", "starting_structure": "a calculated one from the Alexandria database"}, "ground_state": {"method": "r²SCAN", "program": "our DFT code", "energy_above_hull_meV_per_atom": 0, "magnetic_order": "none"}, "notes_on_the_results": {"notes": ["Within 1.5 eV of the Fermi level the density of states, per eV and atom and averaged over about 0.1 eV, is highest (1.63) at −0.95 eV. Within 1.5 eV of the Fermi level it is lowest (0.32) at +0.70 eV."]}, "run_times": {"this_property": ["Our DFT code, r²SCAN single point with density of states, 2 runs (6 atoms, 8×8×8 k-mesh, 15×15×15 k-mesh for the density of states): 12 to 13 s each on 16 vCPUs (AMD EPYC).", "Of these, the runs added for the analysis of the shells (methods run: r²SCAN) used 3.2 vCPU-minutes.", "Of these, the runs added for the analysis of the Fermi level (methods run: r²SCAN) used 3.5 vCPU-minutes.", "A calculation may also rest on runs that weren't added for it."]}}